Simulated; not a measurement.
{"formula": "SrNi3(CO3)4", "space_group": "R32", "property": "lattice thermal conductivity", "of": {"temperature_K": 600}, "method": {"name": "the phonons' Boltzmann equation with three-phonon, four-phonon and isotope scattering but none by spins, and wave-like tunnelling between branches, on forces from r²SCAN+U", "program": "The DFT code, phono3py 4.13 and FourPhonon 1.3, with our own scripts for the force constants", "known_error": "In our test of r²SCAN near 300 K on 7 crystals with such strongly damped phonons, it was typically a factor of 1.4 from the measured value, and mostly too low. None of those was a metal or a magnet, or held hydrogen."}, "notes": ["The crystal is taken as perfectly ordered, and any mixing of its elements on one kind of site, as in a solid solution, would usually lower the conductivity, and greatly if their masses differ widely.", "The conductivity is a mean over directions, for the perfect lattice as it is at 0 K, whether or not that survives to this temperature.", "The force constants were fitted to the forces in 70 randomly displaced supercells, with Born charges found by perturbation theory with PBEsol+U, on the crystal as relaxed in that, with a U of 6.2 eV on Ni.", "The strongest bonds set the cubic forces' share, which says little of a loosely held atom.", "The carriers' medians are weighted by the heat that each mode carries, and that of the free path needn't be the product of the other two. These medians follow whichever modes still carry the heat, so more scattering can raise them.", "Branches are counted from the lowest at each wavevector.", "The phonons' mesh has 375 wavevectors, and a listed mode's share of the heat is that of all its equivalent wavevectors together. The modes nearest Γ also stand for the longer waves that the mesh misses, so their shares, and those of the lowest frequencies, depend on the mesh. The four-phonon rates are sampled at random, so the lifetime and share of a mode that is scattered mostly that way can be far off.", "Tunnelling between branches is in the conductivity, and is left out of the shares of the heat and of the medians.", "An element's sites are numbered in the order in which the structure lists them.", "The heat capacity and the diffusivity too are the vibrations' alone.", "Wavevectors q are in the reciprocal axes of the conventional cell.", "The remaining notes are on the crystal's structure and ground state.", "In our tests on oxides of divalent Mn or Ni, the gap in r²SCAN with a U was mostly too narrow, by up to 1.8 eV.", "r²SCAN+U can choose the wrong magnetic order, or give one to a crystal that really has none."], "caution": "Some of these results are doubtful; see the notes after them.", "values": {"conductivity_W_per_m_K": 1.5, "conductivity_by_axis_W_per_m_K": {"a": 1.5, "b": 1.5, "c": 1.5}, "isotopically_pure_conductivity_W_per_m_K": 1.5, "conductivity_in_100_nm_grains_W_per_m_K": 1.5, "conductivity_by_axis_within_one_100_nm_grain_W_per_m_K": {"a": 1.5, "b": 1.5, "c": 1.4}, "frequency_below_which_heat_is_carried_in_100_nm_grains_cm-1": {"50%": 92, "90%": 225}, "percent_of_heat_by_the_lowest_three_branches_in_100_nm_grains": 46, "lattice_thermal_diffusivity_mm2_per_s": 0.46, "isochoric_heat_capacity_MJ_per_m3_K": 3.33, "heat_carriers": {"median_free_path_nm": 2.3, "median_speed_km_per_s": 2.6, "median_lifetime_ps": 0.88, "percent_of_heat_capacity_that_carries_half_the_heat": 1.6}, "frequency_below_which_heat_is_carried_cm-1": {"50%": 86, "90%": 218}, "percent_of_heat_by_frequency_cm-1": {"0 to 50": 25, "50 to 100": 34, "100 to 150": 19, "150 to 200": 10, "200 to 250": 5, "250 to 300": 2, "300 to 350": 1, "350 to 400": 2, "over 400": 3}, "percent_of_heat_by_branch": {"1": 15, "2": 22, "3": 12, "4": 14, "5": 5, "6": 4, "7 to 60": 28}, "modes_that_carry_the_most_heat": [{"branch": 2, "at": "q = (1/5, 0, 1/5)", "equivalent_wavevectors": 6, "frequency_cm-1": 38, "speed_km_per_s": 3.3, "lifetime_ps": 9.7, "percent_of_heat": 6.3}, {"branch": 4, "at": "q = (1/5, 0, 0)", "equivalent_wavevectors": 6, "frequency_cm-1": 58, "speed_km_per_s": 6.4, "lifetime_ps": 2.1, "percent_of_heat": 5.5}, {"branch": 2, "at": "q = (1/5, 0, 0)", "equivalent_wavevectors": 6, "frequency_cm-1": 31, "speed_km_per_s": 4.0, "lifetime_ps": 4.2, "percent_of_heat": 4.5}, {"branch": 3, "at": "q = (0, 0, 1/5)", "equivalent_wavevectors": 2, "frequency_cm-1": 49, "speed_km_per_s": 5.6, "lifetime_ps": 3.6, "percent_of_heat": 3.0}, {"branch": 2, "at": "q = (0, 0, 1/5)", "equivalent_wavevectors": 2, "frequency_cm-1": 28, "speed_km_per_s": 3.4, "lifetime_ps": 9.3, "percent_of_heat": 2.8}, {"branch": 4, "at": "q = (1/5, 0, 1/5)", "equivalent_wavevectors": 6, "frequency_cm-1": 80, "speed_km_per_s": 5.9, "lifetime_ps": 0.77, "percent_of_heat": 1.6}, {"branch": 1, "at": "q = (1/5, 0, 1/5)", "equivalent_wavevectors": 6, "frequency_cm-1": 26, "speed_km_per_s": 2.1, "lifetime_ps": 6.0, "percent_of_heat": 1.6}, {"branch": 1, "at": "q = (0, 0, 1/5)", "equivalent_wavevectors": 2, "frequency_cm-1": 26, "speed_km_per_s": 2.9, "lifetime_ps": 6.8, "percent_of_heat": 1.4}], "heat_capacity_weighted_anharmonic_linewidth_percent_of_frequency": 5.8, "that_linewidth_without_four_phonon_scattering_percent": 3.0, "cubic_forces_at_classical_thermal_displacements_percent_of_harmonic": 18, "four_phonon_percent_of_heat_carrying_phonons_scattering": 47, "tunnelling_percent_of_conductivity": 45}, "structure": {"cell": {"a": 9.537, "c": 7.835}, "sites": [["Sr", "3a", 0, 0, 0], ["Ni", "9d", 0.5462, 0, 0], ["C", "3b", 0, 0, 0.5], ["C", "9e", 0.4515, 0, 0.5], ["O", "9e", 0.588, 0, 0.5], ["O", "9e", 0.8648, 0, 0.5], ["O", "18f", 0.0123, 0.2118, 0.1899]], "relaxed_in": "r²SCAN+U (U = 2.4 eV on Ni)", "starting_structure": "a calculated one from the Alexandria database"}, "ground_state": {"method": "r²SCAN+U", "program": "dft", "energy_above_hull_meV_per_atom": 37, "magnetic_order": "ferrimagnetic", "kind_of_order_is_decided_in_this_method": false}, "notes_on_the_results": {"notes": ["The forces are those of the ferrimagnetic state that was calculated, at 0 K. Its spins then have less symmetry than the crystal, so the fit averages the force constants over their domains, and misses the harmonic forces by 0.5%. Heat that the spins carry is left out, and so is their scattering of phonons. That scattering would lower the lattice's part, above all where the spins are disordered. In our test at 300 K, MnF₂, MnO and MnTe, and NiO and Fe₂O₃ with a U, came out at 0.7 to 1.4 times their measured conductivities, but Cr₂O₃ at 3.4 times.", "The conductivity would be 75% higher without four-phonon scattering, and unchanged in the relaxation-time approximation.", "Our own correction for the longest sound waves, which phono3py's mesh samples poorly, gives 7% of the conductivity.", "The grains' walls are taken to scatter every phonon. The conductivity in grains includes 0.70 W/(m K) of tunnelling, which was calculated again with the walls' scattering added to the modes' widths. The values by axis within one grain include tunnelling.", "Tunnelling isn't calculated again for the mean values without four-phonon scattering and with one isotope of each element, but is held at 0.70 W/(m K).", "By the fitted force constants, the lowest optical mode at Γ is 34 cm⁻¹, with 45% of its kinetic energy on O (22% on O3 and 20% on O1), 41% on Sr and 11% on Ni; and the lowest mode of the waves that double the cell, at q = (1/2, 0, 1/2), is 47 cm⁻¹, with 44% of its kinetic energy on Sr, 32% on O (21% on O3) and 20% on Ni. Under 40 cm⁻¹ the fit can be off by tens of cm⁻¹, and can hide a weak instability. A mode can be low because its atoms are heavy, so these shares needn't show which atom is held most loosely.", "At 600 K its phonons are strongly damped. Heat then also shifts their frequencies, which is left out, and can change the value by a third or more.", "A separate calculation of its harmonic spectrum, by frozen waves, found no imaginary mode at its own wavevectors.", "The remaining notes are on the crystal's structure and ground state.", "The magnetic order is undecided, since the lowest states are too close to rank with confidence.", "The gap depends on the order: in r²SCAN+U and on the same k-points, another state, with opposed spins and no net moment, has a gap that is 0.06 eV wider."]}, "run_times": {"this_property": ["Drawing of randomly displaced supercells: 2 s on 4 vCPUs (AMD EPYC).", "r²SCAN+U single point, 74 runs (spin-polarised): from 7 s (60 atoms, 4 k-points) to 51 s (100 atoms, 9 k-points) on 16 vCPUs, summing to 25 min.", "PBEsol+U single point (20 atoms, 54 k-points, spin-polarised): 29 s on 4 vCPUs (Intel Xeon).", "PBEsol+U single point (20 atoms, 200 k-points, spin-polarised): 20 s on 16 vCPUs (AMD EPYC).", "PBEsol+U relaxation (20 atoms, 54 k-points, spin-polarised, 6 steps): 18 s on 16 vCPUs (AMD EPYC).", "PBEsol+U single point with band energies, 3 runs (20 atoms, 200 k-points, spin-polarised): from 21 s (bands at 11 k-points) to 28 s (bands at 43 k-points) on 16 vCPUs (AMD EPYC), summing to 73 s.", "PBEsol+U DFPT permittivity and Born charges with their ground state (20 atoms, 48 k-points, further k-points of its own for the field's response, spin-polarised): 36 s on 16 vCPUs (AMD EPYC).", "phono3py and FourPhonon, phonon Boltzmann transport with three-phonon scattering and randomly sampled four-phonon processes, after a fit of force constants to given forces (20 atoms, 375 three-phonon q-points): 3.1 min on 16 vCPUs (AMD EPYC).", "Together these used 8.3 vCPU-hours."]}}